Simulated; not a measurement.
{"formula": "Zr5Zn3In", "space_group": "P6_3/mcm", "property": "plasma frequency and Fermi velocity", "method": {"name": "r²SCAN", "program": "The DFT code and BoltzTraP2 26.3.1", "known_error": "In our tests on 28 metals, its plasma frequencies missed the measured ones by 13% in the median and were mostly too high, most of all in the magnets Fe and FeSn, at 1.7 and 2.6 times the measured."}, "notes": ["BoltzTraP2 interpolated the bands from 570 irreducible k-points. The sums over the Fermi surface are at 300 K, without spin–orbit coupling. The plasma frequency is Drude's, unscreened. All electrons are taken to have one mean free path λ, which isn't calculated. Correlations that make electrons heavier are left out.", "These are the figures of the magnetic order that is given, and can change much with that order."], "caution": "The crystal's structure or ground state is in some doubt; see the notes after the results.", "structure": {"cell": {"a": 8.401, "c": 5.859}, "sites": [["Zr", "4d", "1/3", "2/3", 0], ["Zr", "6g", 0.3229, 0, 0.25], ["Zn", "6g", 0.6477, 0, 0.25], ["In", "2b", 0, 0, 0]], "relaxed_in": "r²SCAN", "starting_structure": "a calculated one from the Alexandria database"}, "values": {"plasma_frequency_eV": 2.04, "rms_fermi_velocity_1e5_m_per_s": 2.06, "resistivity_times_mean_free_path_1e-16_ohm_m2": 28.0, "lowest_plasma_frequency_eV": 1.45, "highest_plasma_frequency_eV": 2.88, "resistivity_times_mean_free_path_along_best_axis_1e-16_ohm_m2": 14.8, "resistivity_times_mean_free_path_along_worst_axis_1e-16_ohm_m2": 51.0}, "ground_state": {"method": "r²SCAN", "program": "dft", "energy_above_hull_meV_per_atom": 82, "magnetic_order": "antiferromagnetic"}, "notes_on_the_results": {"notes": ["The plasma frequency is 1.45 eV in the ab plane and 2.88 along c, with a root mean square of 2.04. On their own k-mesh, these sums have 0.75 states per eV and atom at the Fermi level.", "The resistivity times λ is 51.0 × 10⁻¹⁶ Ω m² in the ab plane and 14.8 along c, with a harmonic mean of 28.0.", "The remaining notes are on the crystal's structure and ground state.", "DFT often gives a metal weak moments that the real one lacks, so this one's may not be real."]}, "run_times": {"this_property": ["r²SCAN single point with band energies, 7 runs (18 atoms, 324 k-points, spin-polarised): from 43 s (bands at 44 k-points) to 3.4 min (bands at 320 k-points) on 16 vCPUs, summing to 13 min.", "BoltzTraP2, band interpolation and Boltzmann transport, 4 runs (18 atoms, 20 bands): from 4 s (85 irreducible k-points) to 8 s (570 irreducible k-points) on 4 vCPUs (AMD EPYC), summing to 22 s.", "Together these used 3.5 vCPU-hours."]}}